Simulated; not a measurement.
{"material": "amorphous Si₅₂Al₂₈Ge₂₀ oxide", "nominal_atomic_percent": {"Al": 9.79, "Ge": 6.99, "O": 65.03, "Si": 18.18}, "how_its_cells_were_made": "The learned potential PET-MAD-S 1.6 cooled 6 melts of about 101 atoms (starting temperature 4200 to 4400 K) at 92 to 97 K/ps, with its pressure corrected to DFT's, to 45% of their starting temperature, and then to 300 K in a few ps. VASP, in r²SCAN+rVV10 without spin, then relaxed each glass's atoms and volume at 0 K. Springs kept the hot anions from pairing. So fast a quench leaves more disorder than a real glass has, and the composition may really crystallise or unmix.", "cell": "Number 2 of 6. One cell's values scatter about the glass's.", "atoms_in_the_cell": {"Al": 10, "Ge": 7, "O": 65, "Si": 18}, "structure": {"method": "A learned potential's quench, last relaxed in r²SCAN+rVV10 by our DFT code.", "cubic_cell_side_angstrom": 11.417, "positions_angstrom": {"Al": [[6.06, 8.3, 0.31], [3.33, 1.45, 8.85], [10.24, 2.53, 3.38], [11.06, 5.79, 3.88], [7.4, 5.29, 0.68], [2.64, 1.64, 5.6], [9.74, 3.78, 10.6], [7.74, 4.71, 9.09], [0.45, 8.74, 2.43], [5.06, 9.93, 2.37]], "Ge": [[6.84, 9.75, 7.43], [3.08, 4.76, 8.83], [8.0, 9.74, 10.14], [0.41, 4.12, 1.36], [7.41, 8.6, 3.29], [9.23, 7.83, 1.09], [2.66, 10.55, 6.66]], "O": [[10.8, 4.74, 0.14], [6.63, 10.73, 10.6], [5.52, 8.25, 10.02], [9.32, 5.74, 4.15], [4.74, 1.08, 9.79], [2.91, 7.05, 0.03], [4.76, 6.97, 5.07], [0.03, 7.16, 2.92], [7.96, 9.04, 8.57], [8.02, 4.29, 10.79], [9.04, 8.59, 2.62], [7.98, 8.4, 11.3], [2.07, 3.22, 5.74], [11.22, 1.37, 4.22], [1.79, 5.14, 1.52], [8.61, 3.11, 4.3], [2.05, 0.48, 9.5], [6.17, 6.46, 0.05], [0.42, 9.81, 10.0], [9.55, 4.4, 8.89], [9.22, 2.22, 7.46], [4.32, 2.77, 2.21], [6.82, 5.06, 4.96], [11.28, 0.02, 0.65], [1.9, 9.01, 1.53], [4.45, 8.84, 1.09], [0.36, 10.16, 3.44], [5.53, 10.62, 8.17], [6.03, 8.58, 6.48], [6.97, 3.5, 8.19], [3.3, 0.75, 7.08], [2.92, 9.56, 10.53], [4.72, 5.16, 3.28], [9.75, 1.88, 1.88], [6.25, 1.89, 3.62], [4.44, 5.82, 9.22], [8.81, 6.2, 1.16], [0.76, 2.42, 1.08], [7.01, 6.24, 8.97], [5.38, 9.3, 3.98], [6.71, 7.0, 3.27], [6.56, 4.25, 1.75], [0.03, 3.7, 7.19], [6.98, 1.95, 6.13], [7.93, 10.88, 6.67], [2.18, 4.82, 10.33], [1.51, 0.02, 5.54], [0.6, 5.44, 5.28], [2.04, 9.71, 8.02], [4.19, 4.82, 0.68], [6.65, 9.32, 1.82], [10.31, 10.64, 5.51], [9.43, 10.58, 10.53], [8.99, 4.6, 6.44], [8.38, 0.54, 4.33], [2.15, 5.32, 7.45], [8.0, 9.33, 4.74], [11.08, 4.11, 3.0], [4.74, 0.16, 2.27], [7.25, 1.0, 8.75], [10.72, 8.81, 0.74], [10.18, 2.12, 10.72], [3.39, 3.12, 8.49], [3.51, 9.35, 5.75], [3.77, 1.32, 4.38]], "Si": [[4.97, 4.22, 1.97], [7.48, 1.85, 4.61], [10.8, 1.58, 0.68], [7.58, 2.13, 7.64], [1.26, 4.46, 6.36], [10.84, 10.19, 11.18], [5.97, 0.22, 9.38], [8.41, 4.74, 4.94], [5.75, 6.03, 4.17], [9.89, 3.7, 7.44], [2.78, 5.47, 0.28], [1.89, 10.32, 9.54], [5.7, 6.66, 9.8], [8.72, 10.67, 5.29], [2.95, 8.61, 0.42], [4.88, 8.56, 5.35], [0.1, 11.24, 4.57], [4.73, 1.51, 3.13]]}}, "density": {"method": "The volume that VASP's r²SCAN+rVV10 gave after the learned potential's quench.", "known_error": "It was 4% from the measured density (root mean square) in 45 oxide glasses and dense films.", "g_per_cm3": 2.59}, "thermal_conductivity": {"method": "Calculated by the harmonic theory of Allen and Feldman, in r²SCAN+rVV10 without spin, by our plane-wave PAW DFT code. That relaxed the cell's atoms again at its volume, to 0.003 eV/Å, and found its force constants by perturbation theory, at 500 eV and Γ. They were interpolated to 4×4×4 wavevectors, with the long-ranged forces of the Born charges. A mode's diffusivity sums its couplings to the others by the heat flux, and we gave that sum's delta function a Gaussian's standard deviation of 1.4 meV, which is four spacings of the lower half of the modes. The modes have Bose–Einstein statistics, and the structure is frozen at every temperature. Anharmonicity, the long free paths of sound waves, any electrons' heat and a film's interfaces are left out.", "known_error": "It usually reads low, and it failed its check on films. For about 55 bulk oxide glasses at room temperature, it gave a median 0.8 of the measured value, and 0.65 to 1.1 for eight in ten. About a quarter of those were measured as diffusivities, which we multiplied by our own heat capacities. For 19 oxide and nitride films the median was 0.8 too, but that range was 0.5 to 1.6, and it predicted the changes between one laboratory's films no better than assuming none. In–Zn and In–Ga–Zn oxides read 0.45 to 0.75, and no oxide of Hf or Zr could be checked. Other temperatures are nearly unchecked, and the cold values can be much lower still, as Si₃N₄'s was at 100 K.", "at_300_k_w_per_m_k": 0.769, "along_x_y_and_z_at_300_k_w_per_m_k": [0.758, 0.824, 0.726], "by_temperature_w_per_m_k": {"100 K": 0.409, "150 K": 0.554, "200 K": 0.65, "250 K": 0.719, "300 K": 0.769, "400 K": 0.839, "500 K": 0.882, "600 K": 0.91}}, "dielectric_response": {"method": "Perturbation theory in r²SCAN+rVV10 by our DFT code, on a shifted 2×2×2 mesh, with the ions' part from the harmonic modes at Γ. One soft mode can dominate that part in a cell.", "known_error": "These weren't themselves checked against measurements. In 356 oxide cells both constants were a median 2% above those of a method in VASP, whose static constant erred by about 25% against measured oxides. That one was 1.6 to 1.8 times too high for five of nine films with much La or Zr, and only 0.4 to 0.6 of the four highest measured constants, those of Nb₂O₅, SrTa₂O₆, LaLuO₃ and a bismuth borate.", "electronic_dielectric_constant": 2.3, "static_dielectric_constant": 4.67, "mean_born_charges_e": {"Al": 2.63, "Ge": 3.18, "O": -1.63, "Si": 3.19}}, "run_times": ["r²SCAN+rVV10 relaxation, perturbation theory with a field and Allen–Feldman sums in our DFT code (100 atoms): 497 s on 16 vCPUs (AMD EPYC)."]}